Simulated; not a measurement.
{"formula": "LaPt3Ge2", "space_group": "C2/m", "property": "Bader charges", "method": {"name": "r²SCAN, with Bader's analysis of the density", "program": "our DFT code", "known_error": "In our tests on over 100 crystals, our DFT code's and VASP's mean charges of an element differed by 0.01 e in the median, and by about 0.3 e at most, in perchlorates, where our DFT code's match a calculation with all the electrons."}, "notes": ["Sites are numbered by element in the order of the structure's list, and are given only where an element's atoms differ by 0.05 e or more.", "A Bader charge is not an oxidation state: in a salt it's usually smaller, and in an alloy it also counts how the atoms share the space.", "Our own script averages the atoms' charges, and gives any maximum of the density on a bond between two like atoms of a non-metal or metalloid to those atoms.", "Electrons between the atoms, as in an electride, count as an atom's unless the density has a maximum there.", "The values leave out spin–orbit coupling."], "structure": {"cell": {"a": 16.674, "b": 4.122, "c": 10.172, "beta": 107.02}, "sites": [["La", "2a", 0, 0, 0], ["La", "4i", 0.1539, 0, 0.6942], ["Pt", "2d", 0, 0.5, 0.5], ["Pt", "4i", 0.0435, 0, 0.3335], ["Pt", "4i", 0.2229, 0, 0.3893], ["Pt", "4i", 0.3279, 0, 0.0467], ["Pt", "4i", 0.3753, 0, 0.8037], ["Ge", "4i", 0.2015, 0, 0.1305], ["Ge", "4i", 0.3617, 0, 0.5516], ["Ge", "4i", 0.467, 0, 0.2264]], "relaxed_in": "r²SCAN", "starting_structure": "a calculated one from the Alexandria database"}, "values": {"mean_charges_e": {"La": 1.67, "Pt": -0.78, "Ge": 0.33}, "charges_of_unlike_sites_e": {"Pt1": -0.73, "Pt2": -0.73, "Pt3": -0.76, "Pt4": -0.88, "Pt5": -0.77, "Ge1": 0.36, "Ge2": 0.45, "Ge3": 0.18}, "mean_basin_volumes_Å3": {"La": 20.2, "Pt": 20.8, "Ge": 14.5}}, "ground_state": {"method": "r²SCAN", "program": "our DFT code", "energy_above_hull_meV_per_atom": 14, "magnetic_order": "none"}, "run_times": {"this_property": ["Our DFT code, r²SCAN single point with Bader charges (18 atoms, 288 k-points): 49 s on 16 vCPUs (Intel Xeon)."]}}